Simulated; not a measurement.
{"reaction": "BiH2(NHtBu) → BiH2(NH2) + Me2C=CH2", "what": "Loss of an alkene from NHtBu in (tert-butylamido)dihydridobismuth, in the gas", "ligands": {"NHtBu": "tert-butylamido", "NH2": "amido"}, "about": "Each species is calculated as one uncharged molecule in vacuum, in its lowest form found, whatever its form in a real solid, liquid or vapour. Molecules are chosen to fill series, and some have never been made.", "series": ["Loss of an alkene from NHtBu in MH2(NHtBu), in the gas", "Loss of an alkene from X in BiH2X, in the gas"], "method": {"program": "Our DFT code, in Gaussian basis sets, with all electrons and scalar relativity (X2C).", "structures": "Shapes, conformers and spins were searched with the learned potential OrbMol-v2. The lowest few of each spin were then relaxed in PBE0-D3(BJ), which also gave the harmonic vibrations. That used x2c-TZVPPall on C and H, and the energies' basis on other atoms.", "energies": "Single points on those structures, each with a search for lower electronic states, in x2c-TZVPPall (quadruple zeta from K on) with added diffuse functions, and with no counterpoise correction. Open shells are unrestricted, and so is a singlet where that lowers it. Each species has the spin that is lowest in ωB97M-V, which is the main method. ωB97M(2) is a double hybrid.", "CCSD(T)": "On restricted Hartree–Fock orbitals, in x2c-TZVPPall, plus MP2's change on going to x2c-QZVPPall with added diffuse functions. Hf to Hg instead have cc-pwCVTZ-PP and cc-pwCVQZ-PP, with core potentials. The valence is correlated, with any shells just under it, and the rest is frozen. It isn't extrapolated to a complete basis.", "ωB97M-V in PySCF": "A repeat in a second code, PySCF, on the same structures, in def2-TZVPPD, which has core potentials beyond Kr and otherwise no relativity.", "thermal_terms": "An ideal gas at 1 bar, of rigid rotors with PBE0-D3(BJ)'s unscaled harmonic vibrations. The entropy of modes under about 100 cm⁻¹ is damped by Grimme's formula. Only one conformer counts, so entropies and free energies of floppy molecules are rough. All the methods share these terms, and the spin–orbit shift.", "charges_and_bond_orders": "Intrinsic charges and spin populations come from our DFT code's own form of intrinsic atomic orbitals, and bond orders are Wiberg–Mayer indices in similar orbitals.", "spin_orbit_coupling": "Its shift is that of self-consistent two-component PBE0, in a triple-zeta basis with spin–orbit core potentials on heavy atoms. A light degenerate radical has its first-order lowering instead, and a free F, Cl or Br atom has its hydride's shift plus that lowering (an atom's from our DFT code's built-in PBE atom)."}, "check_against_measurements": "This kind of step is unchecked, as the check had no such case. On 16 measured enthalpies of reductive elimination (of H2, CH4, SiH4 or a halogen, mostly from groups 13 and 14), ωB97M-V is off by a mean of 11 kJ/mol (3.7%), and passes the marks that were set beforehand.", "check_of_the_search": "Of 139 random reactions that were searched again, with 2.5 times the effort and other random starts, 0 of 263 species and 2 of 32 saddles came out over 4 kJ/mol lower. The largest fall in a barrier was 41 kJ/mol (13%). The reaction enthalpies moved by a mean of 0.1 kJ/mol (0.04%). That leaves out 1 whose repeat hadn't ended.", "products_less_reactants": {"enthalpy_at_298_K_kJ_per_mol": {"ωB97M-V": 63.5, "PBE0-D3(BJ)": 69.7, "r²SCAN-D4": 62.0, "ωB97M(2)": 68.4, "CCSD(T)": 66.1, "ωB97M-V in PySCF": 64.3}, "agreement": "The 6 values agree on its sign. They span 8 kJ/mol, or 12% of ωB97M-V's.", "its_parts_kJ_per_mol": {"ωB97M-V electronic energy": 72.8, "spin–orbit shift": 0.2, "PBE0-D3(BJ) zero-point energy": -12.9, "heating to 298 K": 3.5}, "PBE0-D3(BJ)_entropy_at_298_K_J_per_mol_K": 184, "ωB97M-V_Gibbs_energy_at_1_bar_kJ_per_mol": {"298 K": 9, "500 K": -29, "700 K": -66}, "D3(BJ)_dispersion's_part_of_PBE0's_value_kJ_per_mol": 17.1}, "barrier": {"path": "One step, in the reactant's spin, in which a hydrogen moves from the alkyl group's second carbon to the ligand's donor atom, whose bond to that group breaks. No other mechanism was searched, and one may be faster.", "search": "It's the lowest found in 24 tries with the learned potential OrbMol-v2, refined in PBE0-D3(BJ). Only the potential's own saddle, which lies close by, was followed downhill to both sides.", "check_against_measurements": "This kind of step is unchecked, as the check had no such case. A check on 9 measured activation energies (of β-hydride elimination from alkyls of B, Al and Ga, and of the decay of SiH4, Si2H6 and GeH4) missed its marks, as only 5 gave a saddle in PBE0. With ωB97M-V added for such saddles, 9 of the same cases give one, and ωB97M-V is off by a mean of 10 kJ/mol (6.3%), and most on Si2H6, whose saddle lies under its products. Its changes between like molecules are 83% off, and too few are clear for a verdict.", "from_the_separate_reactants_to_the_saddle_without_tunnelling": {"enthalpy_at_298_K_kJ_per_mol": {"ωB97M-V": 262.0, "PBE0-D3(BJ)": 234.7, "r²SCAN-D4": 221.3, "ωB97M(2)": 259.3, "CCSD(T)": 249.4, "ωB97M-V in PySCF": 262.3}, "agreement": "The 6 values agree on its sign. They span 41 kJ/mol, or 16% of ωB97M-V's.", "its_parts_kJ_per_mol": {"ωB97M-V electronic energy": 281.7, "spin–orbit shift": -3.6, "PBE0-D3(BJ) zero-point energy": -16.7, "heating to 298 K": 0.7}, "PBE0-D3(BJ)_entropy_at_298_K_J_per_mol_K": 6, "ωB97M-V_Gibbs_energy_at_1_bar_kJ_per_mol": {"298 K": 260, "500 K": 260, "700 K": 260}, "D3(BJ)_dispersion's_part_of_PBE0's_value_kJ_per_mol": -0.1}, "saddle_in_PBE0-D3(BJ)": {"imaginary_wavenumber_cm⁻¹": 1185, "breaking": [{"bond": "C–H", "length_Å": 1.661, "order": 0.29}, {"bond": "N–C", "length_Å": 1.556, "order": 0.87}], "forming": [{"bond": "N–H", "length_Å": 1.154, "order": 0.58}], "moving_hydrogen's_intrinsic_charge_e": 0.28, "centre's_intrinsic_charge_e": 0.42, "atoms_Å": "Bi 0.000 0.000 0.000; H 0.610 0.377 1.638; H 1.670 -0.199 -0.592; C 0.070 -4.479 0.125; C -0.625 -3.311 -0.482; C -0.125 -2.981 -1.875; C -2.140 -3.294 -0.407; N -0.024 -2.261 0.497; H 0.728 -5.053 -0.520; H -0.513 -5.079 0.819; H 0.734 -3.092 0.751; H -0.518 -2.028 -2.245; H 0.966 -2.937 -1.892; H -0.443 -3.760 -2.568; H -2.564 -2.323 -0.678; H -2.548 -4.038 -1.094; H -2.481 -3.552 0.599; H -0.616 -2.304 1.330"}}, "rates": {"method": "Transition-state theory for this one path, with no tunnelling or recrossing. It's capped where the step or its reverse would outrun the collisions of hard spheres 5 Å across. It's the forward rate alone, in the high-pressure limit, so a small molecule at a reactor's pressure can be far slower, and a surface far faster. The rates aren't checked against measurements, and an error of 10 kJ/mol changes one 8-fold at 300 °C. The methods share their entropies, whose error can be tenfold too, and isn't in the spread.", "200 °C": {"log10_of_the_rate_per_s": {"ωB97M-V": -15.7, "PBE0-D3(BJ)": -12.7, "r²SCAN-D4": -11.2, "ωB97M(2)": -15.4, "CCSD(T)": -14.3}, "spread_across_methods_in_powers_of_ten": 4.5, "in_ωB97M-V": {"set_by": "the saddle", "ΔH_kJ_per_mol": 262, "log10_of_the_prefactor_of_exp(−ΔH/RT)_per_s": 13.2}}, "300 °C": {"log10_of_the_rate_per_s": {"ωB97M-V": -10.6, "PBE0-D3(BJ)": -8.1, "r²SCAN-D4": -6.9, "ωB97M(2)": -10.4, "CCSD(T)": -9.5}, "spread_across_methods_in_powers_of_ten": 3.7, "in_ωB97M-V": {"set_by": "the saddle", "ΔH_kJ_per_mol": 262, "log10_of_the_prefactor_of_exp(−ΔH/RT)_per_s": 13.3}}, "400 °C": {"log10_of_the_rate_per_s": {"ωB97M-V": -7.0, "PBE0-D3(BJ)": -4.9, "r²SCAN-D4": -3.9, "ωB97M(2)": -6.8, "CCSD(T)": -6.0}, "spread_across_methods_in_powers_of_ten": 3.2, "in_ωB97M-V": {"set_by": "the saddle", "ΔH_kJ_per_mol": 262, "log10_of_the_prefactor_of_exp(−ΔH/RT)_per_s": 13.3}}}, "species": [{"species": "BiH2(NHtBu)", "name": "(tert-butylamido)dihydridobismuth", "formula": "C4H12BiN", "spin": "singlet", "starts_relaxed": {"by the learned potential": 32, "by DFT, until clearly higher": 3}, "in_PBE0-D3(BJ)": {"bonds_to_the_centre": [{"ligand": "H", "count": 1, "distances_Å": {"Bi–H": 1.788}, "bond_order": 0.96, "relaxed_force_constant_N_per_m": 194, "ligand's_intrinsic_charge_e": -0.12}, {"ligand": "H", "count": 1, "distances_Å": {"Bi–H": 1.803}, "bond_order": 0.93, "relaxed_force_constant_N_per_m": 181, "ligand's_intrinsic_charge_e": -0.14}, {"ligand": "NHtBu", "count": 1, "distances_Å": {"Bi–N": 2.14}, "bond_order": 0.89, "relaxed_force_constant_N_per_m": 207, "ligand's_intrinsic_charge_e": -0.32}], "angles_degrees": {"H–Bi–H": [89], "H–Bi–N": [94, 99]}, "centre's_charge_e": {"intrinsic": 0.58, "Bader": 1.06}, "dipole_moment_D": 1.05, "highest_filled_level_eV": -6.43, "orbital_gap_eV": 5.75, "zero_point_energy_kJ_per_mol": 395.1, "entropy_at_298_K_J_per_mol_K": 401, "strongest_harmonic_infrared_bands_[cm⁻¹,km/mol]": [[1246, 108], [1769, 248], [1819, 225], [3037, 58], [3113, 49]], "atoms_Å": "Bi 0.000 0.000 0.000; H 0.782 -1.034 1.232; H 1.122 -0.671 -1.241; C -0.556 -3.499 -0.136; C -1.578 -2.659 -0.887; C -1.216 -2.603 -2.370; C -2.961 -3.289 -0.728; N -1.655 -1.328 -0.275; H 0.454 -3.105 -0.267; H -0.564 -4.525 -0.507; H -0.783 -3.511 0.931; H -1.958 -2.022 -2.923; H -0.239 -2.136 -2.512; H -1.177 -3.604 -2.808; H -3.719 -2.687 -1.236; H -2.985 -4.292 -1.162; H -3.228 -3.354 0.327; H -2.376 -0.791 -0.745"}}, {"species": "BiH2(NH2)", "name": "amidodihydridobismuth", "formula": "H4BiN", "spin": "singlet", "starts_relaxed": {"by the learned potential": 24, "by DFT, until clearly higher": 3}, "in_PBE0-D3(BJ)": {"bonds_to_the_centre": [{"ligand": "H", "count": 1, "distances_Å": {"Bi–H": 1.787}, "bond_order": 0.97, "relaxed_force_constant_N_per_m": 197, "ligand's_intrinsic_charge_e": -0.11}, {"ligand": "H", "count": 1, "distances_Å": {"Bi–H": 1.804}, "bond_order": 0.94, "relaxed_force_constant_N_per_m": 182, "ligand's_intrinsic_charge_e": -0.14}, {"ligand": "NH2", "count": 1, "distances_Å": {"Bi–N": 2.148}, "bond_order": 0.91, "relaxed_force_constant_N_per_m": 210, "ligand's_intrinsic_charge_e": -0.35}], "angles_degrees": {"H–Bi–H": [89], "H–Bi–N": [92, 98]}, "centre's_charge_e": {"intrinsic": 0.6, "Bader": 1.07}, "dipole_moment_D": 1.32, "highest_filled_level_eV": -7.25, "orbital_gap_eV": 6.3, "zero_point_energy_kJ_per_mol": 98.9, "entropy_at_298_K_J_per_mol_K": 295, "strongest_harmonic_infrared_bands_[cm⁻¹,km/mol]": [[186, 30], [500, 97], [728, 45], [1768, 304], [1828, 249]], "atoms_Å": "Bi 0.000 0.000 0.000; H 1.362 1.021 0.545; H -0.683 1.414 -0.887; N 1.174 -0.823 -1.600; H 0.578 -1.409 -2.175; H 1.516 -0.087 -2.206"}}, {"species": "Me2C=CH2", "name": "isobutene", "formula": "C4H8", "smiles": "C=C(C)C", "spin": "singlet"}], "run_times": ["search over shapes, conformers and spins, with the learned potential OrbMol-v2, 3 runs (6 to 18 atoms): 18 to 99 s each on 4 vCPUs (AMD EPYC, Intel Xeon).", "PBE0-D3(BJ) relaxations and vibrations, in our DFT code (18 atoms): 266 s on 8 vCPUs (AMD EPYC).", "single points in four functionals, with PBE0's charges and bond orders, in our DFT code, 2 runs (18 atoms): 142 to 259 s each on 8 vCPUs (AMD EPYC).", "PBE0-D3(BJ) relaxations and vibrations, in our DFT code, 2 runs (6 to 12 atoms): 16 to 226 s each on 4 vCPUs (AMD EPYC).", "single points in four functionals, with PBE0's charges and bond orders, in our DFT code, 2 runs (6 to 12 atoms): 53 to 54 s each on 4 vCPUs (AMD EPYC).", "PBE0 single points without and with spin–orbit coupling, in our DFT code, 2 runs (18 atoms): 14 to 21 s each on 8 vCPUs (AMD EPYC).", "CCSD(T) in a triple-zeta basis, and MP2 in a quadruple-zeta one, in our DFT code, 2 runs (18 atoms): 248 to 256 s each on 16 vCPUs (AMD EPYC).", "PBE0 single points without and with spin–orbit coupling, in our DFT code, 2 runs (6 to 12 atoms): 4 to 7 s each on 4 vCPUs (AMD EPYC).", "CCSD(T) in a triple-zeta basis, and MP2 in a quadruple-zeta one, in our DFT code, 2 runs (6 to 12 atoms): 16 to 17 s each on 8 vCPUs (AMD EPYC).", "search for the saddle point, with the learned potential OrbMol-v2 (18 atoms): 340 s on 4 vCPUs (AMD EPYC).", "PBE0-D3(BJ) saddle search and vibrations, in our DFT code (18 atoms): 227 s on 8 vCPUs (AMD EPYC)."]}